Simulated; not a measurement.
{"step": "AlCl3* → AlCl2* + Cl*", "covered_by": "Al*, 12 in the cell, or 12.8 a nm²", "face": "NiAl(110)", "about": "Part of a network of reactions for the thermal atomic layer deposition of NiAl on itself. The slab was cut from the crystal at rev-vdW-DF2's lattice (a = 2.881 Å), and is 6.2 Å thick, with its lowest 50% of atoms held and Al and Ni outermost. In rev-vdW-DF2 it had the lowest surface energy of 8 endings of 5 low-index faces that aren't polar, each in its smallest cell, at chemical potentials midway between those of the film's equilibria with its two neighbouring solids. In rev-vdW-DF2's tests of this slab with Cl, CO and an adatom, a finer k-mesh than the energies' moved an energy of adsorption by up to 0.02 eV (1.2%), a wider cell (where the site was the same) by 0.01 eV (1.1%), and more held layers by 0.04 eV (2.9%), where the percentages are of those energies' mean size.", "method": "Plane-wave PAW DFT in our DFT code. rev-vdW-DF2 made the structures and vibrations, from starts that learned potentials proposed, and r²SCAN+rVV10, optB88-vdW and RPBE are single points on those structures. optB88-vdW is close kin to rev-vdW-DF2, so their agreement shows little. RPBE has no dispersion, so it binds large fragments too weakly, to the slab and to each other. A star marks what is adsorbed. Energies are electronic, with no zero-point energy unless they say so. PET-MAD ran with D3 dispersion. The slab is Al32Ni32, with its lowest 32 atoms held, in a cell of 0.94 nm² by 25 Å, with a dipole correction. Its k-mesh is 2×2 shifted for structures and 3×3 for energies, which are extrapolated from a Gaussian smearing of 0.2 eV. Each energy had a search for lower electronic states. rev-vdW-DF2's also tested for a magnet, and the other methods have spin only where it found one. In a bond or a structure the slab's atoms are marked (s) and the layer's (l), and z is from the slab's highest atom under the layer alone. Atoms count as bonded within 1.22 times the sum of their covalent radii plus 0.1 Å, and hollows of different stacking aren't told apart. Wavenumbers are with the slab held still, so by the reduced mass the stretch of a bond to one of its atoms is too low, by up to about half where that atom is much the lighter. The layer is held still too, so the stretch of a heavy atom's bond to one of its light atoms can be several times too low. The layer serves as the surface. Its atoms stay near their places in the lowest arrangement found in which all touch the slab, and none of the slab's moves by over about 1.8 Å. Each energy is taken against that layer alone. Whatever the equation names is added to the whole layer. Whether such a layer would form, or last at a process's temperature, isn't tested here. Each reactant and product is at its lowest found, in a cell of its own with the whole layer.", "the_layer_alone_in_rev-vdW-DF2": {"copies_by_their_bonds": {"Al to 2 Al and 2 Ni": 8, "Al to 2 Al": 4}, "contacts_of_bonding_length_between_copies": {"Al–Al": 24}}, "search": "The learned potential PET-MAD began 18 scans and 40 guesses with the bonds half made, and refined the lowest. DFT tried 3 of its lowest paths, and a lower one may exist. Moves between sites are taken to be faster than the step.", "known_errors": ["Against 15 barriers of small molecules on Ru, Rh, Ir and NiAl, derived from measurements (three are those of functionals that match molecular beams, one of them RPBE), the mean absolute error was 0.41 eV (46% of the mean size) in rev-vdW-DF2, 0.50 (55%) in r²SCAN+rVV10, 0.35 (39%) in optB88-vdW and 0.16 (18%) in RPBE. On average rev-vdW-DF2 put the 7 from the gas 0.56 eV (77%) too low, the 5 splittings on the surface 0.29 eV (31%) too low and the 3 recombinations 0.28 eV (22%) too high. In rev-vdW-DF2, 29 differences between them of over 0.2 eV (0.87 on average) were 58% off, and 86% had the right sign. So rev-vdW-DF2 missed our pass mark (0.2 eV and 25%, with differences under 50% off and 85% right in sign). RPBE met it. Trends between faces are barely tested. No measured case had a halogen, a precursor or a large ligand, or was on Mo or a silicide.", "In all 26 whole reactions that were checked against tabulated enthalpies (of metal halides, carbonyls and RuO₄), all four methods put the way from the gaseous precursor to the film too far uphill, by a mean 1.6 to 1.9 eV a molecule (47% to 57% of the mean size). Their spread doesn't show this error, and how it's shared among the steps is unknown.", "That check is of clean faces. Among spectators only two values were checked, water's binding among O on Ru and CO's barrier to burning among O on Rh (with 0.44 of a layer, against the measured 0.5), and the mean absolute error was 0.18 eV (20% of the mean size) in rev-vdW-DF2, 0.33 (37%) in r²SCAN+rVV10, 0.18 (21%) in optB88-vdW and 0.27 (30%) in RPBE. These are too few for a pass.", "A lower arrangement may exist. A fragment that is no step's reactant has seldom had such a start.", "Of 161 random states and tops on covered faces, a search twice as long from another seed found one lower by over 0.1 eV for 29 (18%), by 1.12 eV at most, and only a higher one for 25. It found one for 1 of the 2 that had none.", "In 14 random cases with no spin in the narrower cells, VASP's r²SCAN+rVV10 gave the saddles' heights over their two ends within 0.008 eV of this program's on average (1.0% of their mean size), and 0.04 eV at worst."], "outcome": "The top is a saddle that was converged on DFT's forces, with a negative curvature along its mode. DFT relaxations from its two sides gave the structures before and after it. Those could stop at 0.05 eV/Å, so either may be a shelf and no true minimum.", "top_above_the_reactants_eV": {"covered": {"rev-vdW-DF2": 0.51, "r²SCAN+rVV10": 0.49, "optB88-vdW": 0.55, "RPBE": 0.56, "range": "0.07 eV, 13% of their mean size (0.06 eV without RPBE)"}, "clean": {"rev-vdW-DF2": 0.35, "r²SCAN+rVV10": 0.31, "optB88-vdW": 0.4, "RPBE": 0.47}}, "top_above_the_free_molecule_eV": {"covered": {"rev-vdW-DF2": -1.14, "r²SCAN+rVV10": -1.16, "optB88-vdW": -1.17, "RPBE": -0.4, "range": "0.77 eV, 80% of their mean size (0.03 eV without RPBE)", "signs": "agree"}, "clean": {"rev-vdW-DF2": -1.34, "r²SCAN+rVV10": -1.52, "optB88-vdW": -1.33, "RPBE": -0.32}}, "rise_of_the_top_from_the_clean_face_eV": {"rev-vdW-DF2": 0.2, "r²SCAN+rVV10": 0.36, "optB88-vdW": 0.16, "RPBE": -0.08, "range": "0.44 eV, 220% of their mean size (0.20 eV without RPBE)", "signs": "differ, but only by RPBE's"}, "rates": {"about": "By transition-state theory, at kT/h over the highest in free energy of the top and the two sides, with no tunnelling, diffusion or count of equivalent paths. Where two fragments meet, a constant is per site, and is to be multiplied by both coverages. The adsorbate's atoms vibrate harmonically on a rigid slab, with imaginary modes and those under 50 cm⁻¹ raised to that, which understates the entropy of what is loosely bound. They leave out the layer's own vibrations and the entropy of its arrangements. The products apart have no energy here, so no rise to them is counted.", "°C": [200, 300, 400], "forward": {"rev-vdW-DF2_zero_point_change_to_the_top_eV": -0.02, "rev-vdW-DF2_prefactor_over_the_top_at_300_°C_per_s": "6.1e+12", "log10_rate_constant_per_s": {"rev-vdW-DF2": [7.5, 8.5, 9.1], "r²SCAN+rVV10": [7.7, 8.6, 9.3], "optB88-vdW": [7.1, 8.1, 8.8], "RPBE": [7.0, 8.1, 8.8], "range": [0.7, 0.5, 0.5], "range_without_RPBE": [0.6, 0.5, 0.5]}}, "from_the_gas": {"about": "Of an ideal gas that is trapped at every collision, and then either leaves or takes this step, on 15 sites a nm².", "collisions_per_site_and_s_at_10_Pa": [7000.0, 6400.0, 5900.0], "log10_chance_per_collision": {"rev-vdW-DF2": [0.0, 0.0, 0.0], "r²SCAN+rVV10": [0.0, 0.0, 0.0], "optB88-vdW": [0.0, 0.0, 0.0], "RPBE": [-0.3, -0.6, -0.9], "range": [0.3, 0.6, 0.9], "range_without_RPBE": [0.0, 0.0, 0.0]}}}, "in_rev-vdW-DF2": {"apart": {"AlCl3*": "Al to 3 Al; Cl to 1 Al (×2)", "Cl*": "Cl to 1 Al"}, "along_the_path": {"before": {"eV_against_the_top_on_the_structures_mesh": -0.1, "parting_Al1–Cl4_Å": 2.39, "bonded": "Al to 3 Al; Cl to 1 Al (×2)"}, "top": {"eV_against_the_top_on_the_structures_mesh": 0.0, "parting_Al1–Cl4_Å": 3.18, "bonded": "Al to 2 Al; Cl to 1 Al (×2)"}, "after": {"eV_against_the_top_on_the_structures_mesh": -0.01, "parting_Al1–Cl4_Å": 3.67, "bonded": "Al to 3 Al; Cl to 1 Al (×2)"}}, "at_the_top": {"bonds_to_the_slab_Å": {"Al1–Al(l)": [2.67, 2.72], "Cl2–Al(l)": [2.48], "Cl4–Al(l)": [2.16]}, "own_bonds_Å": {"Al1–Cl2": 2.32, "Al1–Cl3": 2.12}, "bader_charge_e": -1.25, "bader_charges_e": {"Al1": 1.22, "Cl2": -0.86, "Cl3": -0.8, "Cl4": -0.81}, "work_function_eV": {"the_layer_alone": 4.4, "with_it": 5.32}, "wavenumbers_cm-1": "25i 37 58 76 76 86 113 137 175 305 319 498", "structure_Å": "Al1 0.00 0.00 3.97; Cl2 -1.58 1.68 4.27; Cl3 1.02 -0.17 5.81; Cl4 -2.22 -1.74 5.45; Al(l) 1.78 0.17 1.97; Al(l) 0.00 -1.85 1.98; Al(l) -1.53 2.67 2.00; Al(l) -2.39 -2.01 3.31"}}, "notes_on_the_results": {"doubts": ["Cl* moves an atom of the slab or the layer by 0.8 Å, so it doesn't simply lie on the face as that was cut.", "The top moves an atom of the slab or the layer by 0.77 Å, so it doesn't simply lie on the face as that was cut."]}, "run_times": ["a search for a fragment's layers with the learned potential PET-MAD (84 atoms): 852 s on 16 vCPUs (AMD EPYC).", "anneals by molecular dynamics, and relaxations with a learned potential, and not DFT (76 atoms): 113 s on one shared H100.", "relaxations with a learned potential, and not DFT (76 atoms): 1 s on one shared H100.", "rev-vdW-DF2 relaxation of a slab in our DFT code, 5 runs (76 atoms): 21 to 69 s each on 16 vCPUs (AMD EPYC, Intel Xeon).", "rev-vdW-DF2 single point on a slab in our DFT code, with a search for lower electronic states, 4 runs (76 to 80 atoms): 26 to 581 s each on 16 vCPUs (AMD EPYC, Intel Xeon).", "a search for a fragment's poses with the learned potential PET-MAD (80 atoms): 755 s on 16 vCPUs (AMD EPYC).", "a search for a step's saddles with the learned potential PET-MAD (80 atoms): 773 s on 16 vCPUs (Intel Xeon).", "rev-vdW-DF2 search for a saddle and its ends in our DFT code, with the learned potential PET-MAD choosing the steps (80 atoms): 641 s on 16 vCPUs (Intel Xeon).", "r²SCAN+rVV10 single point on a slab in our DFT code, with a search for lower electronic states, 2 runs (76 to 80 atoms): 98 to 166 s each on 16 vCPUs (AMD EPYC, Intel Xeon).", "optB88-vdW single point on a slab in our DFT code, with a search for lower electronic states, 2 runs (76 to 80 atoms): 43 to 102 s each on 16 vCPUs (Intel Xeon).", "RPBE single point on a slab in our DFT code, with a search for lower electronic states, 2 runs (76 to 80 atoms): 23 to 53 s each on 16 vCPUs (AMD EPYC, Intel Xeon).", "rev-vdW-DF2 force constants of an adsorbate by finite differences in our DFT code (80 atoms): 402 s on 16 vCPUs (Intel Xeon)."]}